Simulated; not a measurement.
{"formula": "KRaCl3", "space_group": "R-3", "property": "spin–orbit splittings at the band edges", "method": {"name": "r²SCAN with spin–orbit coupling", "program": "dft", "known_error": "In our tests on 11 semiconductors with no atom heavier than tellurium, r²SCAN's split-off energies were typically 5% under the measured ones (in Carrier and Wei, arXiv:cond-mat/0403409), while its gaps are usually too narrow, and its spin splittings have had only one test against measurement (Sakano et al., arXiv:1205.3005)."}, "notes": ["The bands, and so the gap, were made self-consistent with spin–orbit coupling, with no atom moved.", "The crystal has an inversion, which with time reversal keeps every level twofold, so no band's spins are split.", "Coordinates of k are in the reciprocal axes of the conventional cell.", "The remaining notes are on the crystal's structure and ground state.", "Nearly all the compounds of Ra from which the hull is built are copies of like elements' compounds, so a missing competing phase is likelier than usual.", "The gap of a halide in r²SCAN+rVV10 is typically 25 to 35% too narrow, by our tests."], "structure": {"cell": {"a": 8.065, "c": 19.76}, "sites": [["K", "6c", 0, 0, 0.1404], ["Ra", "6c", 0, 0, 0.3593], ["Cl", "18f", 0.0014, 0.2873, 0.7502]], "relaxed_in": "r²SCAN+rVV10", "starting_structure": "a guess, made by putting other elements into another crystal's structure, with its cell estimated from like compounds, by learned potentials and a fit to DFT's volumes"}, "values": {"r²SCAN_gap_without_the_coupling_eV": 5.53, "r²SCAN_gap_with_the_coupling_eV": 5.47, "valence_top_at": "near k = (0.1, 0.4, 0.33)", "conduction_bottom_at": "Γ", "valence_spin_splitting_meV": 0, "valence_spin_splitting_coefficient_α_eV_Å": 0, "conduction_spin_splitting_meV": 0, "conduction_spin_splitting_coefficient_α_eV_Å": 0}, "ground_state": {"method": "r²SCAN+rVV10", "program": "dft", "energy_above_hull_meV_per_atom": 111, "magnetic_order": "none"}, "notes_on_the_results": {"notes": ["Without the coupling, neither edge is a threefold level that lies clear of the other bands, so no split-off energy is given."]}, "run_times": {"this_property": ["r²SCAN single point, 2 runs (10 atoms): 7 s (3×3×3 k-mesh) and 16 s (5×5×5 k-mesh) on 4 vCPUs (Intel Xeon).", "r²SCAN single point with band energies, 2 runs (10 atoms, 3×3×3 k-mesh): 14 s (bands at 18 k-points) and 19 s (bands at 43 k-points) on 4 vCPUs (Intel Xeon).", "r²SCAN+SOC single point with band energies (10 atoms, 3×3×3 k-mesh, with a search for the band edges over many further k-points): 3.8 min on 16 vCPUs (Intel Xeon).", "Together these used 64 vCPU-minutes."]}}